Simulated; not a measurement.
{"fragment": "Cl", "formula": "Cl", "covered_by": "Si*, 16 in the cell, or 10.1 a nm²", "face": "PtSi(011)", "about": "Part of a network of reactions for the thermal atomic layer deposition of PtSi on itself. The slab was cut from the crystal at rev-vdW-DF2's lattice (a = 5.657, b = 3.626, c = 5.967 Å), and is 8.2 Å thick, with its lowest 50% of atoms held and Si outermost. In rev-vdW-DF2 it had the lowest surface energy of 37 endings of 9 low-index faces that aren't polar, each in its smallest cell, at chemical potentials midway between those of the film's equilibria with its two neighbouring solids. In rev-vdW-DF2's tests of this slab with Cl, CO and an adatom, a finer k-mesh than the energies' moved an energy of adsorption by up to 0.02 eV (1.4%), and more held layers by 0.11 eV (9.7%), where the percentages are of those energies' mean size.", "method": "Plane-wave PAW DFT in our DFT code. rev-vdW-DF2 made the structures and vibrations, from starts that learned potentials proposed, and r²SCAN+rVV10, optB88-vdW and RPBE are single points on those structures. optB88-vdW is close kin to rev-vdW-DF2, so their agreement shows little. RPBE has no dispersion, so it binds large fragments too weakly, to the slab and to each other. A star marks what is adsorbed. Energies are electronic, with no zero-point energy unless they say so. PET-MAD ran with D3 dispersion. The slab is Pt48Si48, with its lowest 48 atoms held, in a cell of 1.58 nm² by 25 Å, with a dipole correction. Its k-mesh is 2×2 shifted for structures and 2×2 shifted for energies, which are extrapolated from a Gaussian smearing of 0.2 eV. Each energy had a search for lower electronic states. rev-vdW-DF2's also tested for a magnet, and the other methods have spin only where it found one. In a bond or a structure the slab's atoms are marked (s) and the layer's (l), and z is from the slab's highest atom under the layer alone. Atoms count as bonded within 1.22 times the sum of their covalent radii plus 0.1 Å, and hollows of different stacking aren't told apart. Wavenumbers are with the slab held still, so by the reduced mass the stretch of a bond to one of its atoms is too low, by up to about half where that atom is much the lighter. The layer is held still too, so the stretch of a heavy atom's bond to one of its light atoms can be several times too low. The layer serves as the surface. Its atoms stay near their places in the lowest arrangement found in which all touch the slab, and none of the slab's moves by over about 1.8 Å. Each energy is taken against that layer alone. Whatever the equation names is added to the whole layer. Whether such a layer would form, or last at a process's temperature, isn't tested here.", "the_layer_alone_in_rev-vdW-DF2": {"copies_by_their_bonds": {"Si to 2 Pt and 1 Si": 7, "Si to 1 Pt and 1 Si": 6, "Si to 1 Pt": 1, "Si to 1 Pt and 2 Si": 1, "Si to 2 Pt": 1}, "contacts_of_bonding_length_between_copies": {"Si–Si": 17}}, "known_errors": ["Against 9 binding energies of H, O and small molecules on Ru, Rh and Ir, derived from measurements, the mean absolute error was 0.33 eV (29% of the mean size) in rev-vdW-DF2, 0.49 (43%) in r²SCAN+rVV10, 0.33 (29%) in optB88-vdW and 0.29 (25%) in RPBE. In rev-vdW-DF2, all of them were too strong. RPBE's error is mostly that of NH₃ and two alkanes, which it binds too weakly or not at all. In rev-vdW-DF2, 7 differences between them of over 0.2 eV (0.61 on average) were 25% off, and 100% had the right sign. So rev-vdW-DF2 missed our pass mark (0.2 eV and 25%, with differences under 50% off and 85% right in sign). Trends between faces are barely tested. No measured case had a halogen, a precursor or a large ligand, or was on Mo or a compound.", "That check is of clean faces. Among spectators only two values were checked, water's binding among O on Ru and CO's barrier to burning among O on Rh (with 0.44 of a layer, against the measured 0.5), and the mean absolute error was 0.18 eV (20% of the mean size) in rev-vdW-DF2, 0.33 (37%) in r²SCAN+rVV10, 0.18 (21%) in optB88-vdW and 0.27 (30%) in RPBE. These are too few for a pass.", "A lower arrangement may exist. A fragment that is no step's reactant has seldom had such a start.", "Of 161 random states and tops on covered faces, a search twice as long from another seed found one lower by over 0.1 eV for 29 (18%), by 1.12 eV at most, and only a higher one for 25. It found one for 1 of the 2 that had none.", "In 14 random cases with no spin in the narrower cells, VASP's r²SCAN+rVV10 gave the saddles' heights over their two ends within 0.008 eV of this program's on average (1.0% of their mean size), and 0.04 eV at worst."], "search": "The learned potential PET-MAD relaxed 32 starts. Another learned potential relaxed the lowest again, with more starts. DFT relaxed 4 of the proposed structures.", "reaction": "Cl(g) → Cl*", "its_energy_eV": {"covered": {"rev-vdW-DF2": -3.72, "r²SCAN+rVV10": -3.76, "optB88-vdW": -3.71, "RPBE": -3.42, "range": "0.34 eV, 9% of their mean size (0.05 eV without RPBE)", "signs": "agree"}, "clean": {"rev-vdW-DF2": -3.82, "r²SCAN+rVV10": -4.0, "optB88-vdW": -3.79, "RPBE": -3.49}}, "rise_from_the_clean_face_eV": {"rev-vdW-DF2": 0.1, "r²SCAN+rVV10": 0.25, "optB88-vdW": 0.08, "RPBE": 0.06, "range": "0.19 eV, 155% of their mean size (0.17 eV without RPBE)", "signs": "agree"}, "in_rev-vdW-DF2": {"bonded": "Cl to 1 Si", "bonded_on_the_clean_face": "Cl to 1 Si", "bonds_to_the_slab_Å": {"Cl1–Si(l)": [2.1]}, "bader_charge_e": -0.74, "work_function_eV": {"the_layer_alone": 4.59, "with_it": 4.82}, "structure_Å": "Cl1 0.00 0.00 3.67; Si(l) -0.27 0.54 1.66"}, "run_times": ["a search for a fragment's layers with the learned potential PET-MAD (124 atoms): 2,722 s on 16 vCPUs (AMD EPYC).", "anneals by molecular dynamics, and relaxations with a learned potential, and not DFT (112 atoms): 115 s on one shared H100.", "relaxations with a learned potential, and not DFT, 2 runs (112 to 113 atoms): 2 to 4 s each on one shared H100.", "rev-vdW-DF2 relaxation of a slab in our DFT code, 9 runs (112 to 113 atoms): 131 to 185 s each on 16 vCPUs (AMD EPYC, Intel Xeon).", "rev-vdW-DF2 single point on a slab in our DFT code, with a search for lower electronic states, 3 runs (112 to 113 atoms): 136 to 399 s each on 16 vCPUs (AMD EPYC, Intel Xeon).", "a search for a fragment's poses with the learned potential PET-MAD (113 atoms): 125 s on 16 vCPUs (Intel Xeon).", "r²SCAN+rVV10 single point on a slab in our DFT code, with a search for lower electronic states, 2 runs (112 to 113 atoms): 211 to 315 s each on 16 vCPUs (AMD EPYC, Intel Xeon).", "optB88-vdW single point on a slab in our DFT code, with a search for lower electronic states, 2 runs (112 to 113 atoms): 63 to 75 s each on 16 vCPUs (AMD EPYC, Intel Xeon).", "RPBE single point on a slab in our DFT code, with a search for lower electronic states, 2 runs (112 to 113 atoms): 43 to 73 s each on 16 vCPUs (AMD EPYC, Intel Xeon).", "rev-vdW-DF2 force constants of an adsorbate by finite differences in our DFT code (113 atoms): 246 s on 16 vCPUs (Intel Xeon)."]}